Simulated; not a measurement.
{"formula": "La2Ni3GaSn4", "space_group": "P-4m2", "property": "orbital make-up of the electronic states", "method": {"name": "r²SCAN, with Löwdin's projections of the states", "program": "our DFT code", "known_error": "In our tests on 61 crystals, our DFT code and VASP agreed within 0.05 eV on a centre and 1 point on a share nine times in ten, but another choice of orbitals often changes a share by 10 to 60% of itself, and typically moves a centre by 0.1 eV, or by 0.3 for an early metal's d and 0.7 for a metal's p."}, "notes": ["Our DFT code projects the states on free atoms' orbitals, made orthogonal by Löwdin's method, and our own script averages over energy, so counts and shares are approximate.", "A shell's centre is the mean energy of the middle 80% of its filled states, over all its element's atoms, and its marks are the means around their 10% and 90% points. Its count includes its share of the bonds, so a formally empty shell has one too.", "Energies are from the Fermi level, and states are counted down to −12 eV, or −17 for La 5d, Ga 4s, Ga 4p, Sn 5s and Sn 5p. A shell may have gaps between its marks, so its centre is a mean and needn't be a level. Weight in a distant band can pull a mark far out, and the centre too.", "Densities of states are of both spins, and are converged to about 5%, except beside narrow peaks and in dips. Those at the Fermi level are averaged over about 0.1 eV, so beside a steep edge they take in its tail.", "The rest of the states lies in shells that aren't named, such as most elements' outer s, or in no orbital, as between the atoms. Most metals' empty p shells aren't projected on, so their neighbours' counts and shares take in part of that weight.", "The d shell of La is wide enough to take in part of the neighbours' states, so its weight in the filled states and at the Fermi level can be too high.", "The f shell of La is empty in the free atom, so its count is mixed in from other states, and its weight in the filled states and at the Fermi level depends much on the projection.", "These states are calculated without spin–orbit coupling, which would split Sn 5p."], "structure": {"cell": {"a": 4.471, "c": 10.508}, "sites": [["La", "2g", 0, 0.5, 0.2503], ["Ni", "1a", 0, 0, 0], ["Ni", "2g", 0, 0.5, 0.6208], ["Ga", "1b", 0.5, 0.5, 0], ["Sn", "1c", 0.5, 0.5, 0.5], ["Sn", "1d", 0, 0, 0.5], ["Sn", "2g", 0, 0.5, 0.8595]], "relaxed_in": "r²SCAN", "starting_structure": "a calculated one from the Alexandria database"}, "values": {"filled_shells": {"La 5d": {"electrons_per_atom": 2.2, "centre_eV": -2.42, "lower_mark_eV": -7.2, "upper_mark_eV": -0.4}, "La 4f": {"electrons_per_atom": 0.2, "centre_eV": -1.55, "lower_mark_eV": -4.5, "upper_mark_eV": -0.2}, "Ni 3d": {"electrons_per_atom": 8.9, "centre_eV": -1.73, "lower_mark_eV": -2.9, "upper_mark_eV": -0.9}, "Ga 4s": {"electrons_per_atom": 1.1, "centre_eV": -7.24, "lower_mark_eV": -10.0, "upper_mark_eV": -2.6}, "Ga 4p": {"electrons_per_atom": 2.2, "centre_eV": -3.95, "lower_mark_eV": -8.3, "upper_mark_eV": -1.0}, "Sn 5s": {"electrons_per_atom": 1.3, "centre_eV": -7.84, "lower_mark_eV": -9.9, "upper_mark_eV": -3.7}, "Sn 5p": {"electrons_per_atom": 2.8, "centre_eV": -3.1, "lower_mark_eV": -6.5, "upper_mark_eV": -0.8}}, "states_at_the_fermi_level_per_eV_per_atom": 0.42, "mean_states_per_eV_per_atom_in_ranges_from_the_fermi_level": {"−1.5 to 0 eV": 0.98, "−0.3 to 0 eV": 0.47, "0 to 0.3 eV": 0.41, "0 to 1.5 eV": 0.38}, "shares_at_the_fermi_level_percent": {"Ni 3d": 32, "La 5d": 25, "Sn 5p": 24, "La 4f": 4, "Ga 4p": 4, "Sn 5s": 3, "Ga 4s": 1, "the rest": 7}, "states_at_the_fermi_level_per_eV_per_atom_of_its_element": {"La 5d": 0.54, "La 4f": 0.088, "Ni 3d": 0.44, "Ga 4s": 0.054, "Ga 4p": 0.15, "Sn 5s": 0.03, "Sn 5p": 0.26}}, "ground_state": {"method": "r²SCAN", "program": "our DFT code", "energy_above_hull_meV_per_atom": 73, "magnetic_order": "none"}, "notes_on_the_results": {"notes": ["Within 1.5 eV of the Fermi level the density of states, per eV and atom and averaged over about 0.1 eV, is highest (1.76) at −1.25 eV. It stays above half of that from −1.98 to −0.78 eV, which reaches beyond those 1.5 eV. Within 1.5 eV of the Fermi level it is lowest (0.25) at +0.80 eV."]}, "run_times": {"this_property": ["Our DFT code, r²SCAN single point with density of states (10 atoms, 256 k-points, 1,575-point k-mesh for the density of states): 38 s on 16 vCPUs (AMD EPYC)."]}}